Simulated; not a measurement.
{"formula": "LaCrS3", "space_group": "Pnma", "property": "orbital make-up of the electronic states", "method": {"name": "r²SCAN, with Löwdin's projections of the states", "program": "our DFT code", "known_error": "In our tests on 61 crystals, our DFT code and VASP agreed within 0.05 eV on a centre and 1 point on a share nine times in ten, but another choice of orbitals often changes a share by 10 to 60% of itself, and typically moves a centre by 0.1 eV, or by 0.3 for an early metal's d and 0.7 for a metal's p."}, "notes": ["Our DFT code projects the states on free atoms' orbitals, made orthogonal by Löwdin's method, and our own script averages over energy, so counts and shares are approximate.", "A shell's centre is the mean energy of the middle 80% of its filled states, over all its element's atoms, and its marks are the means around their 10% and 90% points. Its count includes its share of the bonds, so a formally empty shell has one too.", "The shares of the highest filled and the lowest empty state are means over any states that are degenerate with them. Those within 0.3 eV can differ, since a flatter band nearby can outweigh that state.", "The rest of the states lies in shells that aren't named, such as most elements' outer s, or in no orbital, as between the atoms. Most metals' empty p shells aren't projected on, so their neighbours' counts and shares take in part of that weight.", "The d shell of La is wide enough to take in part of the neighbours' states, so its weight in the filled states can be too high.", "The f shell of La is empty in the free atom, so its count is mixed in from other states, and its weight in the filled states depends much on the projection.", "r²SCAN puts the empty f levels of La too low, so their share of the lowest empty states can be too high.", "The remaining notes are on the crystal's structure and ground state.", "r²SCAN can choose the wrong magnetic order, or give one to a crystal that really has none."], "caution": "The crystal's structure or ground state is in some doubt; see the notes after the results.", "values": {"filled_shells": {"La 5d": {"electrons_per_atom": 1.8, "centre_eV": null, "lower_mark_eV": null, "upper_mark_eV": -1.8}, "La 4f": {"electrons_per_atom": 0.2, "centre_eV": -2.27, "lower_mark_eV": -4.0, "upper_mark_eV": -1.0}, "Cr 3d": {"electrons_per_atom": 4.7, "centre_eV": -2.53, "lower_mark_eV": -5.4, "upper_mark_eV": -1.1}, "S 3p": {"electrons_per_atom": 4.7, "centre_eV": -3.1, "lower_mark_eV": -5.0, "upper_mark_eV": -1.3}}, "shares_within_0.3_eV_of_the_valence_band_top_percent": {"S 3p": 88, "Cr 3d": 5, "La 5d": 2, "La 4f": 2, "the rest": 3}, "shares_within_0.3_eV_of_the_conduction_band_bottom_percent": {"La 5d": 53, "Cr 3d": 23, "S 3p": 8, "La 4f": 6, "the rest": 9}, "shares_of_the_highest_filled_state_percent": {"S 3p": 93, "La 5d": 3, "La 4f": 1, "Cr 3d": 1, "the rest": 3}, "shares_of_the_lowest_empty_state_percent": {"La 5d": 57, "Cr 3d": 23, "S 3p": 6, "La 4f": 4, "the rest": 10}}, "structure": {"cell": {"a": 7.838, "b": 3.817, "c": 13.259}, "sites": [["La", "4c", 0.0881, 0.25, 0.1705], ["Cr", "4c", 0.3454, 0.25, 0.9475], ["S", "4c", 0.198, 0.25, 0.7896], ["S", "4c", 0.3337, 0.25, 0.5043], ["S", "4c", 0.4833, 0.25, 0.1076]], "relaxed_in": "r²SCAN", "starting_structure": "a calculated one from the Materials Project"}, "ground_state": {"method": "r²SCAN", "program": "our DFT code", "energy_above_hull_meV_per_atom": 0, "magnetic_order": "antiferromagnetic"}, "notes_on_the_results": {"notes": ["Part of La 5d lies far down, among the s bands, which pull its lower mark down to −12.6 eV, and can pull its centre too, which comes out at −4.44 eV, so neither is given as a value.", "Energies are from the valence-band top, and states are counted down to −12 eV, or −17 for La 5d, Cr 3d and S 3p. A shell may have gaps between its marks, so its centre is a mean and needn't be a level. Weight in a distant band can pull a mark far out, and the centre too.", "The remaining notes are on the crystal's structure and ground state.", "Without a U, the gap in r²SCAN of a compound with moments on an open d shell can be several times too narrow."]}, "run_times": {"this_property": ["Our DFT code, r²SCAN single point with density of states (20 atoms, 96 k-points, 525-point k-mesh for the density of states, spin-polarised): 3.4 min on 16 vCPUs (AMD EPYC)."]}}